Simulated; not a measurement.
{"formula": "C8H5ClN2O", "space_group": "P2_1/c", "property": "effective masses", "method": {"name": "r²SCAN+rVV10 without spin–orbit coupling or phonons, as the bare bands' conductivity masses, averaged over each edge's carriers at 300 K", "program": "The DFT code and BoltzTraP2 26.3.1"}, "notes": ["A carrier's mass is the harmonic mean over directions.", "The distance to the next band is the least at one k-point, among the states within 0.1 eV of the edge.", "Values are capped at 50 mₑ. A heavier mass is only rough, and the interpolation's noise can make it far too light.", "Coordinates of k are in the reciprocal axes of the conventional cell.", "The remaining notes are on the crystal's structure and ground state.", "In a crystal of molecules, the gap in r²SCAN+rVV10 was typically 35 to 45% narrower than by G₀W₀ in our tests."], "structure": {"cell": {"a": 5.619, "b": 4.754, "c": 26.127, "beta": 91.9}, "sites": [["C", "4e", 0.0081, 0.1083, 0.3763], ["C", "4e", 0.0265, 0.2203, 0.5604], ["C", "4e", 0.043, 0.0631, 0.8064], ["C", "4e", 0.0831, 0.7327, 0.1688], ["C", "4e", 0.2015, 0.6409, 0.9637], ["C", "4e", 0.2305, 0.2011, 0.397], ["C", "4e", 0.2642, -0.0206, 0.8273], ["C", "4e", 0.3594, 0.0885, 0.8726], ["H", "4e", 0.0266, 0.468, 0.7286], ["H", "4e", 0.1231, 0.1118, 0.0417], ["H", "4e", 0.2545, 0.6619, 0.1839], ["H", "4e", 0.4729, 0.1449, 0.4591], ["H", "4e", 0.4698, 0.5167, 0.612], ["O", "4e", 0.2848, 0.7407, 0.5028], ["N", "4e", 0.1188, 0.1017, 0.6009], ["N", "4e", 0.3161, 0.0758, 0.4411], ["Cl", "4e", 0.4223, 0.7698, 0.294]], "relaxed_in": "r²SCAN+rVV10", "starting_structure": "a measured one from the Crystallography Open Database"}, "values": {"electron_mass_mₑ": 3.4, "electron_masses_by_direction_mₑ": {"along b": 1.8, "along a": 3.1, "normal to the ab plane": "over 50"}, "electron_density_of_states_mass_mₑ": 3.7, "effective_density_of_conduction_states_at_300_K_per_cm3": 1.8e+20, "conduction_bottom_at": "zone-boundary point k = (0.5, 0.5, −0.5)", "distance_to_the_next_conduction_band_eV": 0.0, "hole_mass_mₑ": 5.8, "hole_masses_by_direction_mₑ": {"along b": 2.2, "at 3° from a": 18, "at 3° from the normal to the ab plane": "over 50"}, "hole_density_of_states_mass_mₑ": 8.8, "effective_density_of_valence_states_at_300_K_per_cm3": 6.5e+20, "valence_top_at": "near k = (0.34, 0.43, −0.27)", "distance_to_the_next_valence_band_eV": 0.0}, "ground_state": {"method": "r²SCAN+rVV10", "program": "dft", "energy_above_hull_meV_per_atom": 277, "magnetic_order": "none"}, "notes_on_the_results": {"notes": ["Electrons, whose edge lies at the zone-boundary point k = (0.5, 0.5, −0.5): 1.76 mₑ along b, 3.14 along a and 2900 normal to the ab plane, with a harmonic mean of 3.38. Their density-of-states mass, with all bands and valleys, is 3.74 mₑ. Two bands meet at the edge, to within 5 meV.", "The valence band comes within 0.02 eV of its top at the zone-boundary point k = (0.5, 0.5, −0.5) too.", "Holes, whose edge lies at a point near k = (0.34, 0.43, −0.27): 2.20 mₑ along b, 17.9 at 3° from a and 120 at 3° from the normal to the ab plane, with a harmonic mean of 5.78. Their band comes within 0.02 eV of that edge at the zone-boundary point k = (0.5, 0.5, −0.5), where the gap counts as direct. Their density-of-states mass, with all bands and valleys, is 8.76 mₑ. At the edge's own wavevector, the next band lies 0.06 eV lower. Among the states within 0.1 eV of the edge, that vertical distance falls to zero."], "on_the_method": {"known_error": "We have no test on crystals of molecules or on bands as narrow as its electrons' and holes', whose masses depend strongly on the functional, and whose real carriers often hop as small polarons."}}, "run_times": {"this_property": ["r²SCAN+rVV10 single point with band energies, 7 runs (68 atoms, 18 k-points): from 17 s (bands at 2 k-points) to 98 s (bands at 320 k-points) on 16 vCPUs, summing to 5.6 min.", "BoltzTraP2, band interpolation and Boltzmann transport (68 atoms, 10 bands, 457 irreducible k-points): 9 s on 4 vCPUs (AMD EPYC).", "Together these used 90 vCPU-minutes."]}}